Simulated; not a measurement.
{"formula": "KAg2PS4", "space_group": "I-42m", "property": "Raman spectrum", "method": {"name": "harmonic modes at Γ, from force constants, Born charges and Raman tensors by perturbation theory in r²SCAN, with Placzek's formula for a powder's areas at 532 nm and 300 K, off resonance", "program": "The DFT code, with our own scripts for the modes, their symmetries and their areas", "known_error": "In our tests on 40 insulators, half of 110 measured Raman lines were met within 1.4%, and nine in ten within 7%; the line of largest area was the one that is measured strongest in 8 of 10 crystals (whose spectra we took from memory), and no efficiency was set against a measured one."}, "notes": ["Strongest means of largest area. Widths aren't calculated, and a narrow line may stand taller.", "Only a few kinds of bond are examined in naming a mode's motion, so it may also stretch others.", "Stability away from Γ wasn't calculated.", "The remaining notes are on the crystal's structure and ground state.", "r²SCAN puts Cu's and Ag's filled d levels too high, so such a compound's gap is typically 0.6 to 1.1 eV too narrow, and can close."], "caution": "Some of these results are doubtful; see the notes after them.", "structure": {"cell": {"a": 6.632, "c": 8.247}, "sites": [["K", "2a", 0, 0, 0], ["Ag", "4d", 0, 0.5, 0.25], ["P", "2b", 0, 0, 0.5], ["S", "8i", 0.1813, 0.1813, 0.3601]], "relaxed_in": "r²SCAN", "starting_structure": "a measured one from the Crystallography Open Database"}, "values": {"lines_allowed_by_symmetry": 14, "strongest_line_cm-1": 414, "strongest_line_percent_of_area": 39, "strongest_line_efficiency_1e-9_per_cm_per_sr": 1400, "total_efficiency_1e-9_per_cm_per_sr": 3500, "lines": [{"frequency_cm-1": 22, "symmetry": "B1", "area_percent_of_strongest": null, "kinetic_energy_and_motion": "Ag 100%"}, {"frequency_cm-1": 41, "symmetry": "E", "area_percent_of_strongest": null, "kinetic_energy_and_motion": "S 48%, K 26%, Ag 24%"}, {"frequency_cm-1": 62, "symmetry": "B2", "area_percent_of_strongest": 6, "kinetic_energy_and_motion": "Ag 47%, S 31%, K 18%"}, {"frequency_cm-1": 79, "symmetry": "E", "area_percent_of_strongest": 11, "kinetic_energy_and_motion": "Ag 96%"}, {"frequency_cm-1": 116, "symmetry": "B2", "area_percent_of_strongest": "<1", "kinetic_energy_and_motion": "K 72%, S 22%"}, {"frequency_cm-1": 140, "symmetry": "E", "area_percent_of_strongest": 3, "kinetic_energy_and_motion": "K 55%, S 31%"}, {"frequency_cm-1": 162, "symmetry": "E", "area_percent_of_strongest": 7, "kinetic_energy_and_motion": "S 65%, Ag 19%; stretches Ag–S"}, {"frequency_cm-1": 186, "symmetry": "A1", "area_percent_of_strongest": 5, "kinetic_energy_and_motion": "S 100%; bends PS₄ groups"}, {"frequency_cm-1": 261, "symmetry": "B1", "area_percent_of_strongest": 46, "kinetic_energy_and_motion": "S 100%; bends PS₄ groups"}, {"frequency_cm-1": 263, "symmetry": "B2", "area_percent_of_strongest": 6, "kinetic_energy_and_motion": "S 78%, P 21%; bends PS₄ groups"}, {"frequency_cm-1": 288, "symmetry": "E", "area_percent_of_strongest": 69, "kinetic_energy_and_motion": "S 83%; bends PS₄ groups"}, {"frequency_cm-1": 414, "symmetry": "A1", "area_percent_of_strongest": 100, "kinetic_energy_and_motion": "S 100%; stretches P–S symmetrically"}, {"frequency_cm-1": 497, "symmetry": "B2", "area_percent_of_strongest": "<1", "kinetic_energy_and_motion": "P 62%, S 37%; stretches P–S antisymmetrically"}, {"frequency_cm-1": 522, "symmetry": "E", "area_percent_of_strongest": "<1", "kinetic_energy_and_motion": "P 60%, S 40%; stretches P–S antisymmetrically"}], "optical_modes_by_where_symmetry_allows_them": {"Raman": "2A1 + 2B1", "Raman and infrared": "4B2 + 6E", "neither Raman nor infrared": "A2"}, "mean_electronic_permittivity": 5.35}, "ground_state": {"method": "r²SCAN", "program": "dft", "energy_above_hull_meV_per_atom": 0, "magnetic_order": "none"}, "notes_on_the_results": {"notes": ["Its lines under 50 cm⁻¹ aren't counted among the strongest, in the shares or in the efficiencies. They lie close to the laser's own line, and their areas go nearly as the inverse square of an unsure frequency. As calculated, and in percent of the strongest line above 50 cm⁻¹, those areas are 74 at 22 and 7 at 41 cm⁻¹.", "The line at 288 cm⁻¹ is 69% as strong as the strongest, so the calculation's error could make them change places.", "In the vibration at 414 cm⁻¹, with the largest move of an atom taken as 0.1 Å, the first-order changes of length include +0.10 Å for P–S (2.06 Å long), −0.04 Å for Ag–S (2.60 Å long) and −0.06 to −0.01 Å for K–S (3.20 to 3.42 Å long, and changing most at 3.20).", "With a least direct gap of only 2.08 eV in r²SCAN, the Raman strengths are rough, and in our test a gap of 1.2 eV gave ZnO the wrong strongest line. They grow fast as a gap narrows, so any error in the gap shows in them, and a laser of 2.33 eV that is near the real gap, or above it, gives other strengths, by resonance.", "Polar modes are given at their transverse frequencies, with only the Raman area that is scattered within about 15 cm⁻¹ of those. Their longitudinal and oblique waves scatter at other frequencies, up to 546 cm⁻¹, and are left out of the lines, the total and the shares."]}, "run_times": {"this_property": ["r²SCAN DFPT Γ-point phonons, permittivity and Born charges with their ground state (8 atoms, 5×5×5 k-mesh, further k-points of its own for the field's response): 24 s on 16 vCPUs (AMD EPYC).", "r²SCAN DFPT Raman tensors and χ⁽²⁾ with their ground state (8 atoms, 4×4×4 k-mesh, 6×6×6 k-mesh for the density and further k-points of its own for the field's response): 34 s on 16 vCPUs (AMD EPYC).", "Together these used 15 vCPU-minutes."]}}